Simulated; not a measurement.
{"formula": "ErAu2", "space_group": "I4/mmm", "property": "relaxed structure and ground state", "method": {"name": "optB88-vdW", "program": "VASP 6.6.1", "in_general": "The crystal is relaxed with density functional theory in VASP, a plane-wave PAW code, using optB88-vdW, a nonlocal van der Waals functional, with spin. DFT starts from a learned potential's guess (PET-MAD or PET-OMat) where that lies near the starting structure, and from the starting structure too where the guess goes far. A few collinear magnetic orders are tried wherever a moment survives, and the relaxation keeps the starting symmetry unless such an order lowers it. All this is at 0 K, for perfectly ordered crystals, without zero-point energy, spin–orbit coupling or a Hubbard U. VASP gives the energies, forces and stresses, and our own optimiser moves the atoms and the cell, with the stress corrected for the finite cutoff.", "caveats": ["Holding 4f in the core can leave false steps in formation energy against La and Lu, which keep it in the valence. We haven't measured them in optB88-vdW. A frozen 4f shell overstates the lanthanides' contraction. In our r²SCAN tests against measured cells, insulators' volumes were typically 2% too large with Pr or Nd and 1 to 2% too small with Dy to Tm, against 0.5% too large with Y, La or Lu.", "Our PAW files hold the 4f electrons of Er in the core, as those of a trivalent ion, so its 4f moments and levels are left out unless a method treats that shell by name."]}, "notes": ["Er is calculated as trivalent, with its 4f electrons held in the core, so their moment and levels are left out.", "Holding 4f in the core can leave false steps in formation energy against La and Lu, which keep it in the valence. We haven't measured them in optB88-vdW. A frozen 4f shell overstates the lanthanides' contraction. In our r²SCAN tests against measured cells, insulators' volumes were typically 2% too large with Pr or Nd and 1 to 2% too small with Dy to Tm, against 0.5% too large with Y, La or Lu."], "structure": {"cell": {"a": 3.708, "c": 8.992}, "sites": [["Er", "2a", 0, 0, 0], ["Au", "4e", 0, 0, 0.3359]], "relaxed_in": "optB88-vdW", "starting_structure": "a measured one from the Crystallography Open Database", "before_relaxation": {"space_group": "I4/mmm", "cell": {"a": 3.662, "c": 8.92}, "sites": [["Er", "2a", 0, 0, 0], ["Au", "4e", 0, 0, 0.333]]}}, "values": {"volume_Å3_per_atom": 20.6, "density_g_per_cm3": 15.08, "formation_energy_eV_per_atom": -0.957, "band_gap_eV": 0.0, "magnetic_order_without_4f_moments": "none"}, "measured": ["Measured at an unlisted temperature: a = 3.662 Å and c = 8.920 Å (Atoji, The Journal of Chemical Physics, 1972; COD 1510393). The relaxed volume is 3.4% larger. In the measured cell, the relaxed fractional coordinates put every atom within 0.03 Å of its measured place."], "notes_on_the_results": {"notes": ["Relaxed ErAu₂: space group I4/mmm, 3 atoms in the primitive cell, 20.60 Å³ per atom, 15.08 g/cm³", "Neighbours: Er has 10 Au (8 at 3.01 and 2 at 3.02 Å). Au has 5 Au (1 at 2.95 and 4 at 3.04 Å) and 5 Er (4 at 3.01 and 1 at 3.02 Å). The shortest Er–Er distance is 3.71 Å.", "Formation energy: −0.957 eV per atom, from hcp Er (space group P6_3/mmc) and fcc Au (space group Fm-3m).", "Magnetism: no moments. No lower state came from starting with parallel spins. Er's 4f moment is left out, since its 4f electrons are held in the core.", "Band gap (optB88-vdW): none, so it is a metal. The density of states at the Fermi level, averaged over about 0.1 eV, is 0.36 per eV per atom."]}, "run_times": {"this_calculation": ["VASP, optB88-vdW single point, 3 runs (3 atoms, light settings): from 20 s (75 k-points, spin-polarised) to 39 s (400 k-points, spin-polarised) on 16 vCPUs, summing to 87 s.", "The learned potential PET-OMat, finite-difference Hessian to precondition DFT's relaxation, 2 runs (3 atoms): 7 s each on 4 vCPUs (Intel Xeon).", "VASP, optB88-vdW relaxation, 2 runs (3 atoms, 3 steps): 84 s (400 k-points) and 2.1 min (1,728 k-points) on 16 vCPUs.", "VASP, optB88-vdW single point with band energies (3 atoms, 864 k-points, bands at 153 k-points): 56 s on 16 vCPUs (AMD EPYC).", "Together these used 95 vCPU-minutes."]}}